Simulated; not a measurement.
{"formula": "Sr2CoTaO6", "space_group": "Fm-3m", "property": "phonon spectrum", "method": {"name": "harmonic phonons by finite displacements in r²SCAN+U", "program": "The DFT code for the forces and phonopy 4.13 for the interpolation, with our own scripts for the force constants and sums", "known_error": "In our tests of r²SCAN on insulators without moments, the highest optical frequency at Γ, without any longitudinal shift, was typically 1.3% from the measured one (91 crystals) and the entropy at 298 K 1.2% (62), with nine in ten within about 6 and 4%, but one soft polar mode was 30% too low."}, "notes": ["The force constants are from frozen waves at 6 distinct wavevectors, on a superlattice that is at least 15 Å across.", "The LO–TO splitting is from Born charges and ε∞ found by perturbation theory with r²SCAN+U.", "The sums over the modes are given whether or not the crystal survives to each temperature, and leave out anharmonicity and thermal expansion.", "An instability between the calculated wavevectors could be missed, as could a weak one to a uniform strain.", "The Debye temperature is that of a Debye spectrum with the same mean frequency, and can lie far from the usual one, which rests on the sound waves.", "The dispersion's lines are in the reciprocal axes of the conventional cell, and run from Γ up to the wave that doubles the primitive cell. A point with * is interpolated, which is least sure for the lowest branches, and can make a real mode imaginary. At ζ = 0 the longitudinal modes have their shift for that direction.", "The values leave out spin–orbit coupling.", "The remaining notes are on the crystal's structure and ground state.", "In a compound of low-spin Fe, Co or Ni without moments, the gap in r²SCAN+U can be too wide as well as too narrow."], "structure": {"cell": {"a": 7.773}, "sites": [["Sr", "8c", 0.25, 0.25, 0.25], ["Co", "4a", 0, 0, 0], ["Ta", "4b", 0.5, 0.5, 0.5], ["O", "24e", 0.2464, 0, 0]], "relaxed_in": "r²SCAN+U (U = 2.3 eV on Co)", "starting_structure": "a calculated one from the Open Quantum Materials Database"}, "values": {"has_imaginary_modes": false, "highest_frequency_cm-1": 866, "optical_frequencies_at_gamma_cm-1": [31, 31, 31, 143, 143, 143, 143, 143, 143, 280, 280, 280, 307, 307, 307, 401, 401, 401, 438, 438, 438, 600, 600, 600, 690, 690, 866], "frequencies_at_zone_boundary_cm-1": {"X": [82, 97, 97, 112, 114, 114, 164, 164, 168, 186, 253, 253, 276, 306, 306, 330, 342, 342, 347, 347, 422, 422, 466, 483, 585, 592, 592, 693, 798, 845], "L": [94, 94, 108, 125, 125, 147, 167, 167, 189, 189, 199, 209, 239, 274, 274, 299, 364, 364, 376, 376, 424, 424, 451, 478, 646, 646, 671, 671, 800, 852]}, "dispersion_cm-1": {"(ζ, 0, 0)": {"ζ = 0": [0, 0, 0, 31, 31, 31, 143, 143, 143, 143, 143, 163, 280, 280, 307, 307, 307, 328, 401, 401, 438, 438, 438, 454, 600, 600, 690, 690, 777, 866], "ζ = 1/2": [62, 73, 73, 128, 128, 128, 133, 151, 151, 174, 174, 182, 295, 299, 299, 311, 311, 319, 383, 383, 433, 433, 452, 471, 596, 596, 662, 692, 790, 857], "ζ = 1": [82, 97, 97, 112, 114, 114, 164, 164, 168, 186, 253, 253, 276, 306, 306, 330, 342, 342, 347, 347, 422, 422, 466, 483, 585, 592, 592, 693, 798, 845]}, "(ζ, ζ, 0)": {"ζ = 0": [0, 0, 0, 31, 31, 31, 143, 143, 143, 143, 143, 163, 280, 280, 307, 307, 307, 328, 401, 401, 438, 438, 438, 454, 600, 600, 690, 690, 777, 866], "ζ = 1/2": [91, 91, 117, 117, 129, 153, 157, 171, 179, 182, 190, 193, 248, 282, 310, 312, 315, 365, 373, 406, 409, 412, 467, 473, 592, 645, 671, 675, 798, 851], "ζ = 1": [82, 97, 97, 112, 114, 114, 164, 164, 168, 186, 253, 253, 276, 306, 306, 330, 342, 342, 347, 347, 422, 422, 466, 483, 585, 592, 592, 693, 798, 845]}, "(ζ, ζ, ζ)": {"ζ = 0": [0, 0, 0, 31, 31, 31, 143, 143, 143, 143, 143, 163, 280, 280, 307, 307, 307, 328, 401, 401, 438, 438, 438, 454, 600, 600, 690, 690, 777, 866], "ζ = 1/4*": [68, 68, 114, 124, 124, 126, 129, 139, 139, 159, 159, 166, 280, 280, 287, 320, 327, 327, 395, 395, 431, 431, 442, 469, 616, 616, 685, 685, 775, 864], "ζ = 1/2": [94, 94, 108, 125, 125, 147, 167, 167, 189, 189, 199, 209, 239, 274, 274, 299, 364, 364, 376, 376, 424, 424, 451, 478, 646, 646, 671, 671, 800, 852]}}, "density_of_states": {"bin_width_cm-1": 50, "percent_of_modes": [0, 7, 14, 15, 5, 7, 10, 9, 7, 6, 0, 2, 5, 6, 0, 2, 3, 2]}, "mean_frequency_cm-1": 344, "mean_frequency_by_element_cm-1": {"Sr": 135, "Co": 338, "Ta": 192, "O": 440}, "debye_temperature_of_the_mean_frequency_K": 660, "widest_gap_cm-1": 102, "branch_groups": [{"branches": 24, "range_cm-1": [0, 483], "kinetic_energy_percent": {"O": 51, "Sr": 25, "Ta": 12, "Co": 12}}, {"branches": 4, "range_cm-1": [585, 693], "kinetic_energy_percent": {"O": 97}}, {"branches": 1, "range_cm-1": [772, 803], "kinetic_energy_percent": {"O": 96}}, {"branches": 1, "range_cm-1": [843, 866], "kinetic_energy_percent": {"O": 98}}], "zero_point_energy_meV_per_atom": 64.0, "vibrational_free_energy_meV_per_atom": {"50 K": 64, "100 K": 62, "200 K": 52, "298 K": 35, "600 K": -56, "1000 K": -232}, "vibrational_entropy_J_per_K_mol_atoms": {"50 K": 1.3, "100 K": 5.3, "200 K": 13.7, "298 K": 20.8, "600 K": 35.9, "1000 K": 48.0}, "isochoric_heat_capacity_J_per_K_mol_atoms": {"50 K": 3.2, "100 K": 8.7, "200 K": 15.8, "298 K": 19.4, "600 K": 23.2, "1000 K": 24.3}, "isochoric_specific_heat_at_298_K_J_per_g_K": 0.379, "mean_on_site_force_constant_N_per_m": {"Sr": 105, "Co": 446, "Ta": 537, "O": 223}, "rms_displacement_along_one_axis_at_298_K_Å": {"Sr": 0.077, "Co": 0.048, "Ta": 0.049, "O": 0.084}, "rms_displacement_along_one_axis_at_0_K_Å": {"Sr": 0.039, "Co": 0.032, "Ta": 0.025, "O": 0.057}}, "ground_state": {"method": "r²SCAN+U", "program": "dft", "energy_above_hull_meV_per_atom": 0, "magnetic_order": "none"}, "notes_on_the_results": {"notes": ["The optical frequencies at Γ are without the shift of the longitudinal modes, which takes none above the highest.", "The zone's boundary is listed only where a wave doubles the cell. The softest mode there has 100% of its kinetic energy on O, and moves the atoms mostly across the wavevector. O moves furthest."]}, "run_times": {"this_property": ["r²SCAN+U single point, 13 runs: from 7 s (10 atoms, 128 k-points) to 44 s (20 atoms, 64 k-points) on 4 vCPUs (AMD EPYC), summing to 5.5 min.", "r²SCAN+U single point, 12 runs (40 atoms, 32 k-points): 17 to 36 s each on 16 vCPUs, summing to 4.6 min.", "r²SCAN+U DFPT permittivity and Born charges with their ground state (10 atoms, 5×5×5 k-mesh, 6×6×6 k-mesh for the field's response in a reduced basis, 10×10×10 k-mesh for the sum of the electric susceptibility): 2.1 min on 4 vCPUs (AMD EPYC).", "phonopy, phonon spectrum and thermal properties from given force constants (10 atoms): 3 s on 4 vCPUs (AMD EPYC).", "phonopy, phonon density of states from given force constants (10 atoms): 3 s on 4 vCPUs (AMD EPYC).", "phonopy, phonon dispersion from given force constants (10 atoms): 2 s on 4 vCPUs (AMD EPYC).", "Together these used 1.7 vCPU-hours."]}}